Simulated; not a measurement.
{"step": "CH3NCH* → CH3NC* + H*", "face": "Mo(111)", "about": "Part of a network of reactions for the thermal atomic layer deposition of Mo on itself. The slab was cut from the crystal at rev-vdW-DF2's lattice (a = 3.149 Å), and is 9.7 Å thick, with its lowest 50% of atoms held. In rev-vdW-DF2 its surface energy is 8% above that of the lowest face that was tried, (110). In rev-vdW-DF2's tests of this slab with Cl, CO and an adatom, a finer k-mesh than the energies' moved an energy of adsorption by up to 0.03 eV (1.5%), a wider cell (where the site was the same) by 0.010 eV (0.6%), and more held layers by 0.06 eV (3.7%), where the percentages are of those energies' mean size.", "method": "Plane-wave PAW DFT in our DFT code. rev-vdW-DF2 made the structures and vibrations, from starts that learned potentials proposed, and r²SCAN+rVV10, optB88-vdW and RPBE are single points on those structures. optB88-vdW is close kin to rev-vdW-DF2, so their agreement shows little, and RPBE has no dispersion, so it binds large fragments too weakly. A star marks what is adsorbed. Each fragment is alone in its cell on a clean face, where a film that grows is crowded and rough. Energies are electronic, with no zero-point energy unless they say so. The slab is Mo84, with its lowest 42 atoms held, in a cell of 1.20 nm² by 27.5 Å, with a dipole correction. Its k-mesh is 2×2 shifted for structures and 3×3 shifted for energies, which are extrapolated from a Gaussian smearing of 0.2 eV. Each energy had a search for lower electronic states. rev-vdW-DF2's also tested for a magnet, and the other methods have spin only where it found one. Wavenumbers are with the slab held still, so by the reduced mass the stretch of a bond to one of its atoms is too low, by up to about half where that atom is much the lighter. Reactants and products are each at their lowest found, and apart, from runs that aren't among those timed here. Atoms count as bonded within 1.22 times the sum of their covalent radii plus 0.1 Å, and hollows of different stacking aren't told apart.", "search": "The learned potential PET-MAD began 18 scans and 40 guesses with the bonds half made, and refined the lowest, which it also tried at 24 other places. Another learned potential climbed from 32 copies of the lowest tops. DFT tried 4 of the lowest paths, and a lower one may exist. Moves between sites and conformers are taken to be faster than the step. One calculator jumped between all these structures, which is the likely cause of any warning on its trajectory's energy.", "known_errors": ["Against 15 barriers of small molecules on Ru, Rh, Ir and NiAl, derived from measurements (three are those of functionals that match molecular beams, one of them RPBE), the mean absolute error was 0.41 eV (46% of the mean size) in rev-vdW-DF2, 0.50 (55%) in r²SCAN+rVV10, 0.35 (39%) in optB88-vdW and 0.16 (18%) in RPBE. On average rev-vdW-DF2 put the 7 from the gas 0.56 eV (77%) too low, the 5 splittings on the surface 0.29 eV (31%) too low and the 3 recombinations 0.28 eV (22%) too high. In rev-vdW-DF2, 29 differences between them of over 0.2 eV (0.87 on average) were 58% off, and 86% had the right sign. So rev-vdW-DF2 missed our pass mark (0.2 eV and 25%, with differences under 50% off and 85% right in sign). RPBE met it. Trends between faces are barely tested. No measured case had a halogen, a precursor or a large ligand, or was on Mo or a silicide.", "A random 162 steps were searched again on PET-MAD alone, about three times as hard and from another seed. In rev-vdW-DF2 its top was over 0.1 eV lower (about 14% of a typical barrier) in 24, and that much higher in 11. Only 10 of the lower ones were converged saddles that lead to the products, and those were at most 0.5 eV lower.", "As a test of the program alone, VASP made r²SCAN+rVV10 single points on the same structures for 1099 steps of smaller fragments without spin. Its barriers differed from our DFT code's by a mean 0.004 eV (0.6% of their mean size), and by at most 0.03."], "outcome": "The top is a saddle that was converged on DFT's forces, with a negative curvature along its mode. DFT relaxations from its two sides gave the structures before and after it. Those could stop at 0.05 eV/Å, so either may be a shelf and no true minimum.", "top_above_the_reactants_eV": {"rev-vdW-DF2": 0.32, "r²SCAN+rVV10": 0.34, "optB88-vdW": 0.37, "RPBE": 0.34, "range": "0.05 eV, 15% of their mean size (0.05 eV without RPBE)"}, "reaction_energy_eV": {"rev-vdW-DF2": -0.39, "r²SCAN+rVV10": -0.42, "optB88-vdW": -0.38, "RPBE": -0.42, "range": "0.04 eV, 10% of their mean size (0.04 eV without RPBE)", "signs": "agree"}, "rates": {"about": "By transition-state theory, at kT/h over the highest in free energy of the top and the two sides, with no tunnelling, diffusion or count of equivalent paths. Where two fragments meet, a constant is per site, and is to be multiplied by both coverages. The adsorbate's atoms vibrate harmonically on a rigid slab, with imaginary modes and those under 50 cm⁻¹ raised to that, which understates the entropy of what is loosely bound.", "°C": [200, 300, 400], "forward": {"rev-vdW-DF2_zero_point_change_to_the_top_eV": -0.12, "rev-vdW-DF2_prefactor_over_the_top_at_300_°C_per_s": "3.8e+12", "log10_rate_constant_per_s": {"rev-vdW-DF2": [10.4, 10.8, 11.1], "r²SCAN+rVV10": [10.2, 10.7, 11.0], "optB88-vdW": [9.9, 10.4, 10.8], "RPBE": [10.2, 10.7, 11.0], "range": [0.5, 0.4, 0.3], "range_without_RPBE": [0.5, 0.4, 0.3]}}, "backward": {"rev-vdW-DF2_zero_point_change_to_the_top_eV": -0.01, "rev-vdW-DF2_prefactor_over_the_top_at_300_°C_per_s": "5.1e+12", "log10_rate_constant_per_s": {"rev-vdW-DF2": [5.2, 6.6, 7.5], "r²SCAN+rVV10": [4.7, 6.2, 7.2], "optB88-vdW": [4.8, 6.2, 7.2], "RPBE": [4.8, 6.2, 7.2], "range": [0.5, 0.4, 0.3], "range_without_RPBE": [0.5, 0.4, 0.3]}}}, "in_rev-vdW-DF2": {"apart": {"CH3NCH*": "C to 4 Mo; N to 3 Mo", "CH3NC*": "C to 4 Mo; N to 3 Mo", "H*": "H to 2 Mo"}, "along_the_path": {"before": {"eV_against_the_top_on_the_structures_mesh": -0.32, "parting_C1–H2_Å": 1.14, "bonded": "C to 4 Mo; N to 3 Mo"}, "top": {"eV_against_the_top_on_the_structures_mesh": 0.0, "parting_C1–H2_Å": 1.44, "bonded": "C to 4 Mo; H to 1 Mo; N to 3 Mo"}, "after": {"eV_against_the_top_on_the_structures_mesh": -0.75, "parting_C1–H2_Å": 2.64, "bonded": "C to 4 Mo; H to 2 Mo; N to 3 Mo"}}, "at_the_top": {"bonds_to_the_slab_Å": {"C1–Mo(s)": [2.14, 2.21, 2.35, 2.46], "H2–Mo(s)": [1.84], "N3–Mo(s)": [2.29, 2.35, 2.44]}, "own_bonds_Å": {"C1–N3": 1.44, "N3–C4": 1.48, "C4–H5": 1.1, "C4–H6": 1.1, "C4–H7": 1.1}, "bader_charge_e": -1.36, "bader_charges_e": {"C1": -0.4, "H2": -0.17, "N3": -1.12, "C4": 0.29, "H5": 0.02, "H6": 0.01, "H7": 0.01}, "work_function_eV": {"clean": 4.27, "with_it": 3.98}, "d_band_centre_of_the_bonded_atoms_when_clean_eV": -0.16, "largest_move_of_a_slab_atom_Å": 0.19, "wavenumbers_cm-1": "820i 127 153 162 200 296 335 358 552 708 848 1056 1078 1119 1380 1420 1431 1572 2891 2947 3025", "structure_Å": "C1 0.00 0.00 0.47; H2 -1.23 0.39 1.09; N3 0.16 -1.30 1.05; C4 0.19 -1.40 2.53; H5 0.40 -2.44 2.81; H6 -0.79 -1.09 2.95; H7 0.97 -0.74 2.95; Mo(s) -0.26 -0.39 -1.63; Mo(s) 1.49 1.58 -0.67; Mo(s) 2.15 -0.83 0.03; Mo(s) -1.05 1.89 0.04; Mo(s) 0.60 -2.87 -0.64; Mo(s) -1.84 -2.24 0.02"}}, "run_times": ["a search for a fragment's poses with the learned potential PET-MAD (91 atoms): 545 s on 16 vCPUs (AMD EPYC).", "a search for a step's saddles with the learned potential PET-MAD (91 atoms): 790 s on 16 vCPUs (AMD EPYC).", "rev-vdW-DF2 search for a saddle and its ends in our DFT code, with the learned potential PET-MAD choosing the steps, 2 runs (91 atoms): 613 to 3,718 s each on 16 vCPUs (AMD EPYC, Intel Xeon).", "rev-vdW-DF2 relaxation of a slab in our DFT code (84 atoms): 71 s on 16 vCPUs (Intel Xeon).", "rev-vdW-DF2 single point on a slab in our DFT code, with a search for lower electronic states, 2 runs (84 atoms): 73 to 595 s each on 16 vCPUs (AMD EPYC, Intel Xeon).", "r²SCAN+rVV10 single point on a slab in our DFT code, with a search for lower electronic states, 2 runs (84 to 91 atoms): 220 to 354 s each on 16 vCPUs (AMD EPYC, Intel Xeon).", "optB88-vdW single point on a slab in our DFT code, with a search for lower electronic states, 2 runs (84 to 91 atoms): 70 to 79 s each on 16 vCPUs (AMD EPYC).", "RPBE single point on a slab in our DFT code, with a search for lower electronic states, 2 runs (84 to 91 atoms): 80 to 82 s each on 16 vCPUs (AMD EPYC).", "searches for saddles and their ends with a learned potential, and not DFT (91 atoms): 34 s on one shared H100.", "a run of our DFT code that needed more memory (91 atoms): 477 s on 16 vCPUs (AMD EPYC).", "rev-vdW-DF2 single point on a slab in our DFT code, with a search for lower electronic states (91 atoms): 1,188 s on 32 vCPUs (Intel Xeon).", "rev-vdW-DF2 force constants of an adsorbate by finite differences in our DFT code, 2 runs (91 atoms): 550 to 732 s each on 16 vCPUs (AMD EPYC, Intel Xeon)."]}